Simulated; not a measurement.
{"series": "Responses to fields and strains: Hf0.5Zr0.5O2 with 2 X on cation sites and 3 anion vacancies, in a cell of 32 formula units, stress-free", "what_changes": "the element X", "about": "These values are gathered from the members' own records, and the series may have further members that aren't given here. A pair of members is compared in the methods that have both. The methods disagree on it if two put it in opposite orders, each by more than any stated margin, and it's otherwise too close to tell if one is within that margin. Signs are counted likewise. A percentage is null where the mean size is within the margin. Agreement between methods doesn't show that they're right.", "quantities": [{"quantity": "the polar phase's mean static permittivity", "methods_and_checks": ["DFT, for one domain at 0 K, from structures that the learned potential PET-MAD proposed. Each functional has its own relaxations. Against measurements, the static permittivity of stress-free cells in r²SCAN+rVV10 had errors of −31 to +145% (8 values) in HfO2 and its alloys and −11 to +27% (6 values) in ZrO2 and its alloys."], "members": [{"member": "Li", "note": "In every method the polar cell lies 25 to 28% of the way from the pure phase to the tetragonal phase, so its piezoelectric constants can be far from an undistorted one's. The polar phase's ions don't respond linearly to fields of ±1 MV/cm in r²SCAN+rVV10, so its linear values may hold only for much smaller ones.", "r²SCAN+rVV10": 33.1, "r²SCAN": 27.8, "PBEsol": 28.8, "HSE06": 26.6}, {"member": "Na", "note": "Its own record lists a doubt. The polar phase's ions don't respond linearly to fields of ±1 MV/cm in r²SCAN+rVV10, so its linear values may hold only for much smaller ones.", "r²SCAN+rVV10": 27.1, "r²SCAN": 27.0, "PBEsol": 27.0, "HSE06": 26.3}, {"member": "K", "note": "Its own record lists a doubt. Of two searches for the stress-free polar phase, before any neutral vacancy was added, the less distorted cell was kept, which lay 10% of the way to another phase or variant. The other, at 27%, was 7 meV per formula unit lower in r²SCAN+rVV10.", "r²SCAN+rVV10": 22.2, "r²SCAN": 22.9, "PBEsol": 23.4, "LDA": 22.0, "HSE06": 22.3}, {"member": "Ag", "r²SCAN+rVV10": 25.9, "r²SCAN": 26.4, "PBEsol": 26.5, "LDA": 26.2, "HSE06": 26.0}], "agreement": {"margin": 0.3, "all methods": {"on_each_member's_sign": {"agree": 4, "disagree": 0}, "on_each_pair's_order": {"agree": 4, "disagree": 0, "too_close_to_tell": 2}}, "r²SCAN against r²SCAN+rVV10": {"on_each_member's_sign": {"agree": 4, "disagree": 0}, "on_each_pair's_order": {"agree": 6, "disagree": 0}, "mean_difference": -1.05, "mean_absolute_difference_as_percent_of_the_mean_size": 6.1, "mean_absolute_difference_in_changes_between_members_as_percent_of_their_mean_size": 54.9}, "PBEsol against r²SCAN+rVV10": {"on_each_member's_sign": {"agree": 4, "disagree": 0}, "on_each_pair's_order": {"agree": 6, "disagree": 0}, "mean_difference": -0.65, "mean_absolute_difference_as_percent_of_the_mean_size": 5.7, "mean_absolute_difference_in_changes_between_members_as_percent_of_their_mean_size": 50.7}, "HSE06 against r²SCAN+rVV10": {"on_each_member's_sign": {"agree": 4, "disagree": 0}, "on_each_pair's_order": {"agree": 4, "disagree": 0, "too_close_to_tell": 2}, "mean_difference": -1.77, "mean_absolute_difference_as_percent_of_the_mean_size": 6.9, "mean_absolute_difference_in_changes_between_members_as_percent_of_their_mean_size": 61.1}, "LDA against r²SCAN+rVV10": {"on_each_member's_sign": {"agree": 2, "disagree": 0}, "on_each_pair's_order": {"agree": 1, "disagree": 0}, "mean_difference": 0.05, "mean_absolute_difference_as_percent_of_the_mean_size": 1.0, "mean_absolute_difference_in_changes_between_members_as_percent_of_their_mean_size": 13.5}}}, {"quantity": "the polar phase's e33, in C/m²", "methods_and_checks": ["DFT, for one domain at 0 K, from structures that the learned potential PET-MAD proposed. Each functional has its own relaxations. Signs are for an axis along the polarisation, as counted from the fluorite structure. This quantity wasn't checked against measurements in HfO2 or ZrO2."], "members": [{"member": "Li", "note": "In every method the polar cell lies 25 to 28% of the way from the pure phase to the tetragonal phase, so its piezoelectric constants can be far from an undistorted one's. The polar phase's ions don't respond linearly to fields of ±1 MV/cm in r²SCAN+rVV10, so its linear values may hold only for much smaller ones.", "r²SCAN": -0.02, "PBEsol": -0.02, "HSE06": -0.04}, {"member": "Na", "note": "Its own record lists a doubt. The polar phase's ions don't respond linearly to fields of ±1 MV/cm in r²SCAN+rVV10, so its linear values may hold only for much smaller ones.", "r²SCAN": -0.47, "PBEsol": -0.66, "HSE06": -0.37}, {"member": "K", "note": "Its own record lists a doubt. Of two searches for the stress-free polar phase, before any neutral vacancy was added, the less distorted cell was kept, which lay 10% of the way to another phase or variant. The other, at 27%, was 7 meV per formula unit lower in r²SCAN+rVV10.", "r²SCAN": -0.98, "PBEsol": -1.1, "LDA": -1.39, "HSE06": -0.93}, {"member": "Ag", "r²SCAN": -0.44, "PBEsol": -0.57, "LDA": -0.87, "HSE06": -0.33}]}, {"quantity": "the polar phase's d33 with its plane clamped, in pm/V", "methods_and_checks": ["DFT, for one domain at 0 K, from structures that the learned potential PET-MAD proposed. Each functional has its own relaxations. Signs are for an axis along the polarisation, as counted from the fluorite structure. This quantity wasn't checked against measurements in HfO2 or ZrO2."], "members": [{"member": "Li", "note": "In every method the polar cell lies 25 to 28% of the way from the pure phase to the tetragonal phase, so its piezoelectric constants can be far from an undistorted one's. The polar phase's ions don't respond linearly to fields of ±1 MV/cm in r²SCAN+rVV10, so its linear values may hold only for much smaller ones.", "r²SCAN": 0.01, "PBEsol": 0.01, "HSE06": -0.04}, {"member": "Na", "note": "Its own record lists a doubt. The polar phase's ions don't respond linearly to fields of ±1 MV/cm in r²SCAN+rVV10, so its linear values may hold only for much smaller ones.", "r²SCAN": -1.07, "PBEsol": -1.82, "HSE06": -0.71}, {"member": "K", "note": "Its own record lists a doubt. Of two searches for the stress-free polar phase, before any neutral vacancy was added, the less distorted cell was kept, which lay 10% of the way to another phase or variant. The other, at 27%, was 7 meV per formula unit lower in r²SCAN+rVV10.", "r²SCAN": -3.03, "PBEsol": -3.56, "LDA": -4.37, "HSE06": -2.79}, {"member": "Ag", "r²SCAN": -1.0, "PBEsol": -1.5, "LDA": -2.53, "HSE06": -0.62}]}, {"quantity": "the tetragonal phase's mean static permittivity", "methods_and_checks": ["DFT, for one domain at 0 K, from structures that the learned potential PET-MAD proposed. Each functional has its own relaxations. Against measurements, the static permittivity of stress-free cells in r²SCAN+rVV10 had errors of −31 to +145% (8 values) in HfO2 and its alloys and −11 to +27% (6 values) in ZrO2 and its alloys."], "members": [{"member": "Li", "note": "In r²SCAN+rVV10 it's nearer to the cubic phase than to the tetragonal one. In every method the tetragonal cell has distorted with the cell's own period, and only 32 to 59% of the Hf and Zr that could have eight bonds keep them. That can halve its permittivity. In r²SCAN+rVV10 the tetragonal cell would deform if it were wholly free, so its permittivity is only that of a held cell. The other methods weren't tested for that. The tetragonal phase's atoms moved further after its cell was relaxed, which leaves a stress of 0.4 GPa in LDA.", "PBEsol": 28.7, "LDA": 39.0, "HSE06": 38.1}, {"member": "Na", "note": "In every method the tetragonal cell has distorted with the cell's own period, and only 27 to 59% of the Hf and Zr that could have eight bonds keep them. That can halve its permittivity. The tetragonal phase's ions don't respond linearly to fields of ±1 MV/cm in r²SCAN+rVV10, so its linear values may hold only for much smaller ones. The tetragonal phase's atoms moved further after its cell was relaxed, which leaves a stress of 0.6 GPa in r²SCAN.", "r²SCAN+rVV10": 32.1, "r²SCAN": 26.8, "PBEsol": 30.0, "LDA": 28.6, "HSE06": 28.0}, {"member": "K", "note": "In every method the tetragonal cell has distorted with the cell's own period, and only 32 to 48% of the Hf and Zr that could have eight bonds keep them. That can halve its permittivity.", "r²SCAN+rVV10": 30.3, "r²SCAN": 29.1, "PBEsol": 38.3, "LDA": 28.9, "HSE06": 30.0}, {"member": "Ag", "note": "In every method the tetragonal cell has distorted with the cell's own period, and only 43 to 48% of the Hf and Zr that could have eight bonds keep them. That can halve its permittivity.", "r²SCAN+rVV10": 28.3, "r²SCAN": 29.2, "PBEsol": 29.9, "LDA": 28.3, "HSE06": 26.9}]}, {"quantity": "the monoclinic phase's mean static permittivity", "methods_and_checks": ["DFT, for one domain at 0 K, from structures that the learned potential PET-MAD proposed. Each functional has its own relaxations. Against measurements, the static permittivity of stress-free cells in r²SCAN+rVV10 had errors of −31 to +145% (8 values) in HfO2 and its alloys and −11 to +27% (6 values) in ZrO2 and its alloys."], "members": [{"member": "Li", "r²SCAN+rVV10": 17.6, "r²SCAN": 18.0, "PBEsol": 18.5, "LDA": 17.5, "HSE06": 17.4}, {"member": "Na", "r²SCAN+rVV10": 17.5, "r²SCAN": 18.0, "PBEsol": 18.5, "LDA": 17.4, "HSE06": 17.4}, {"member": "K", "r²SCAN+rVV10": 17.9, "r²SCAN": 18.4, "PBEsol": 18.9, "LDA": 17.8, "HSE06": 17.9}, {"member": "Ag", "r²SCAN+rVV10": 17.8, "r²SCAN": 18.2, "PBEsol": 18.8, "LDA": 17.8, "HSE06": 17.6}], "agreement": {"margin": 0.2, "all methods": {"on_each_member's_sign": {"agree": 4, "disagree": 0}, "on_each_pair's_order": {"agree": 2, "disagree": 0, "too_close_to_tell": 4}}, "r²SCAN against r²SCAN+rVV10": {"on_each_member's_sign": {"agree": 4, "disagree": 0}, "on_each_pair's_order": {"agree": 2, "disagree": 0, "too_close_to_tell": 4}, "mean_difference": 0.45, "mean_absolute_difference_as_percent_of_the_mean_size": 2.5, "mean_absolute_difference_in_changes_between_members_as_percent_of_their_mean_size": 28.6}, "PBEsol against r²SCAN+rVV10": {"on_each_member's_sign": {"agree": 4, "disagree": 0}, "on_each_pair's_order": {"agree": 3, "disagree": 0, "too_close_to_tell": 3}, "mean_difference": 0.975, "mean_absolute_difference_as_percent_of_the_mean_size": 5.5, "mean_absolute_difference_in_changes_between_members_as_percent_of_their_mean_size": 21.4}, "LDA against r²SCAN+rVV10": {"on_each_member's_sign": {"agree": 4, "disagree": 0}, "on_each_pair's_order": {"agree": 3, "disagree": 0, "too_close_to_tell": 3}, "mean_difference": -0.075, "mean_absolute_difference_as_percent_of_the_mean_size": 0.4, "mean_absolute_difference_in_changes_between_members_as_percent_of_their_mean_size": 21.4}, "HSE06 against r²SCAN+rVV10": {"on_each_member's_sign": {"agree": 4, "disagree": 0}, "on_each_pair's_order": {"agree": 2, "disagree": 0, "too_close_to_tell": 4}, "mean_difference": -0.125, "mean_absolute_difference_as_percent_of_the_mean_size": 0.7, "mean_absolute_difference_in_changes_between_members_as_percent_of_their_mean_size": 50.0}}}]}